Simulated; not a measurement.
{"formula": "Tl2SnCl5F", "space_group": "I4mm", "property": "spin–orbit splittings at the band edges", "method": {"name": "r²SCAN with spin–orbit coupling", "program": "dft", "known_error": "In our tests on 11 semiconductors with no atom heavier than tellurium, r²SCAN's split-off energies were typically 5% under the measured ones (in Carrier and Wei, arXiv:cond-mat/0403409), while its gaps are usually too narrow, and its spin splittings have had only one test against measurement (Sakano et al., arXiv:1205.3005)."}, "notes": ["The bands, and so the gap, were made self-consistent with spin–orbit coupling, with no atom moved.", "Coordinates of k are in the reciprocal axes of the conventional cell.", "The remaining notes are on the crystal's structure and ground state.", "Without spin–orbit coupling, the gap in r²SCAN+rVV10 of a halide of Tl or Pb is typically about 10% too narrow."], "structure": {"cell": {"a": 6.979, "c": 9.506}, "sites": [["Tl", "4b", 0, 0.5, 0], ["Sn", "2a", 0, 0, 0.2469], ["Cl", "2a", 0, 0, 0.5015], ["Cl", "8c", 0.2473, 0.2473, 0.2472], ["F", "2a", 0, 0, 0.04]], "relaxed_in": "r²SCAN+rVV10", "starting_structure": "a calculated one from the Alexandria database"}, "values": {"r²SCAN_gap_without_the_coupling_eV": 3.09, "r²SCAN_gap_with_the_coupling_eV": 3.09, "valence_top_at": "zone-boundary point k = (0, 0, 1)", "conduction_bottom_at": "Γ", "valence_spin_splitting_meV": 0, "valence_spin_splitting_coefficient_α_eV_Å": "under 0.05", "conduction_spin_splitting_meV": 0, "conduction_spin_splitting_coefficient_α_eV_Å": "under 0.05"}, "ground_state": {"method": "r²SCAN+rVV10", "program": "dft", "energy_above_hull_meV_per_atom": 20, "magnetic_order": "none"}, "notes_on_the_results": {"notes": ["Without the coupling, neither edge is a threefold level that lies clear of the other bands, so no split-off energy is given.", "Spins at the valence edge: the band's two branches lie within 1 meV of each other. Near the zone-boundary point k = (0, 0, 1) they have no splitting that is linear in k, or one with a coefficient under 0.05 eV Å.", "Spins at the conduction edge: the band's two branches lie within 1 meV of each other. Near Γ they have no splitting that is linear in k, or one with a coefficient under 0.05 eV Å. The fit gives about 0.013, which is too small to be resolved here."]}, "run_times": {"this_property": ["r²SCAN single point, 2 runs (9 atoms): 8 s (75 k-points) and 16 s (192 k-points) on 4 vCPUs (Intel Xeon).", "r²SCAN single point with band energies, 2 runs (9 atoms, 75 k-points): 10 s (bands at 6 k-points) and 20 s (bands at 34 k-points) on 4 vCPUs (Intel Xeon).", "r²SCAN+SOC single point with band energies (9 atoms, 75 k-points, with a search for the band edges over many further k-points): 47 s on 16 vCPUs (Intel Xeon).", "Together these used 16 vCPU-minutes."]}}